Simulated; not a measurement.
{"formula": "PbMn2Br6", "space_group": "C2/m", "property": "effective masses", "method": {"name": "r²SCAN+U+rVV10 without spin–orbit coupling or phonons, as the bare bands' conductivity masses, averaged over each edge's carriers at 300 K", "program": "The DFT code and BoltzTraP2 26.3.1", "known_error": "We have no test on magnets, whose masses depend strongly on the functional and the U."}, "notes": ["A carrier's mass is the harmonic mean over directions.", "The distance to the next band is the least at one k-point, among the states within 0.1 eV of the edge.", "Spin–orbit coupling on its heavy atoms can change the masses markedly.", "The moments are held in their order, which a real crystal may have lost at 300 K. Another order, even of nearly the same energy, can halve or double a heavy mass.", "These masses can depend strongly on the U, and with the same U two codes differed by a quarter in one of our tests. Real carriers in such a crystal may hop as small polarons, which are left out.", "The remaining notes are on the crystal's structure and ground state.", "In our tests on five chlorides and bromides, the gap in r²SCAN with a U was up to 1.5 eV too narrow.", "With spin–orbit coupling a gap in r²SCAN+U+rVV10 is usually too narrow, so it needn't be nearer the real one than the gap without.", "r²SCAN+U+rVV10 can choose the wrong magnetic order, or give one to a crystal that really has none."], "structure": {"cell": {"a": 16.864, "b": 3.991, "c": 8.116, "beta": 99.77}, "sites": [["Pb", "2a", 0, 0, 0], ["Mn", "4i", 0.3292, 0, 0.6557], ["Br", "4i", 0.1681, 0, 0.5731], ["Br", "4i", 0.1797, 0, 0.119], ["Br", "4i", 0.491, 0, 0.7213]], "relaxed_in": "r²SCAN+U+rVV10 (U = 1.7 eV on Mn)", "starting_structure": "a calculated one from the Alexandria database"}, "values": {"electron_mass_mₑ": 0.83, "electron_masses_by_direction_mₑ": {"along c": 0.36, "along b": 1.3, "normal to the bc plane": 30}, "electron_mass_within_layers_mₑ": 1.1, "electron_density_of_states_mass_mₑ": 2.2, "effective_density_of_conduction_states_at_300_K_per_cm3": 7.9e+19, "distance_to_the_next_conduction_band_of_its_spin_eV": 0.0, "hole_mass_mₑ": 1.5, "hole_masses_by_direction_mₑ": {"at 2° from c": 0.66, "along b": 2.6, "at 2° from the normal to the bc plane": 9.6}, "hole_mass_within_layers_mₑ": 1.8, "hole_density_of_states_mass_mₑ": 2.7, "effective_density_of_valence_states_at_300_K_per_cm3": 1.1e+20, "distance_to_the_next_valence_band_of_its_spin_eV": 0.0}, "ground_state": {"method": "r²SCAN+U+rVV10", "program": "dft", "energy_above_hull_meV_per_atom": 31, "magnetic_order": "antiferromagnetic"}, "notes_on_the_results": {"notes": ["The magnetic cell is twice as large as the crystal's primitive cell. That folds the bands, so the next band can be the same one, brought from another wavevector."]}, "run_times": {"this_property": ["r²SCAN+U+rVV10 single point with band energies, 7 runs (18 atoms, 80 k-points, spin-polarised): from 14 s (bands at 2 k-points) to 2.9 min (bands at 320 k-points) on 16 vCPUs (Intel Xeon), summing to 11 min.", "BoltzTraP2, band interpolation and Boltzmann transport (18 atoms, 16 bands, 709 irreducible k-points): 27 s on 4 vCPUs (AMD EPYC).", "Together these used 2.9 vCPU-hours."]}}